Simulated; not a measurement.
{"formula": "HfMnRh2", "space_group": "P4/mmm", "property": "magnetocrystalline anisotropy and orbital moments", "method": {"name": "r²SCAN with spin–orbit coupling, in the projected form, by second variation, summed by tetrahedra", "program": "dft", "known_error": "On 20 ferromagnetic metals in our tests, given their measured structures and orders, it had the measured easy direction for 16 and the anisotropy constant within a factor of two for 10, but another order can reverse its sign. r²SCAN has no unique form for spins that can tilt. On 60 random magnets with small cells, in the DFT code but with smearing, older PAW data and coarser k-meshes, the spin–orbit part in its multicollinear form, which we trust less, differed from the projected form's by a median of 21%, and had the other sign for 6. In the projected form, second variation came within 10% of self-consistent runs for 56 of the 58 of those that had both."}, "notes": ["With so heavy an element, second variation can be a third off a self-consistent result.", "The anisotropy is for 0 K, and includes the dipolar energy. We haven't tested the orbital moments against measurements.", "The remaining notes are on the crystal's structure and ground state.", "r²SCAN can give a metal moments that are too large, or that the real one lacks, and can choose the wrong order."], "structure": {"cell": {"a": 4.306, "c": 3.359}, "sites": [["Hf", "1a", 0, 0, 0], ["Mn", "1c", 0.5, 0.5, 0], ["Rh", "2e", 0, 0.5, 0.5]], "relaxed_in": "r²SCAN", "starting_structure": "a calculated one from the Open Quantum Materials Database"}, "values": {"anisotropy_constant_MJ_per_m3": -0.67, "anisotropy_energy_meV_per_magnetic_atom": -0.26, "easy_plane_at_right_angles_to": "c", "direction_is_clear_of_the_k_point_error": true, "field_that_turns_it_out_of_the_plane_T": 1.9, "spin_magnetisation_T": 0.89, "orbital_moments_μB": {"spins along c": {"Hf": -0.013, "Mn": 0.009, "Rh": 0.026}, "spins along a": {"Hf": -0.007, "Mn": 0.013, "Rh": 0.031}}}, "ground_state": {"method": "r²SCAN", "program": "dft", "energy_above_hull_meV_per_atom": 0, "magnetic_order": "ferromagnetic"}, "notes_on_the_results": {"notes": ["Spin–orbit coupling is added to the collinear state by second variation. In r²SCAN the spin moments within atomic spheres are Hf −0.08, Mn 4.07, Rh 0.41 μB. The magnetic atoms are taken to be those of Mn.", "The spins lie in the plane at right angles to c. Along c they cost 0.262 meV per magnetic atom more, so K = −0.67 MJ/m³, to within about 0.06 from the k-points and how they are summed.", "In meV per magnetic atom, the energy along a less that along c is made of −0.314 from spin–orbit coupling in second variation with smearing, +0.003 from removing the smearing and +0.048 from the dipolar fields between the atoms (without a sample's shape). Half the change in each element's spin–orbit energy is Hf −0.176, Mn −0.075, Rh −0.011. That splits what two elements cause together equally between them, and would add up to the first part if second order were exact.", "Orbital moments are means over a site's atoms, projected on orthogonalised (Löwdin) atomic orbitals, in second variation, and positive where parallel to the atom's spin.", "As a magnet it has no easy axis, and so no magnetic hardness.", "The dipolar part is summed over the spin density of the run without spin–orbit coupling. It leaves out each atom's field on itself, taking an atom to be all the points that lie nearest to it.", "In its projected form, r²SCAN sees the spin density only along the direction that is being tested, so a tilt of the spins away from that direction has no exchange field.", "The finest k-mesh has 18,522 points. The directions' energies are summed on it by tetrahedra, which have no smearing but converge more slowly with the k-mesh. The density, the spin and orbital moments and the elements' shares have a Gaussian smearing of 0.1 eV. The PAW data and the cutoff, of 528 eV, are the defaults of the DFT code."]}, "run_times": {"this_property": ["r²SCAN single point (4 atoms, 686 k-points, spin-polarised): 14 s on 4 vCPUs (Intel Xeon).", "NumPy and SciPy, dipolar sum over the spin density: 2 s on 4 vCPUs (Intel Xeon).", "r²SCAN single point with force-theorem magnetic anisotropy, continued from the converged state, 2 runs (4 atoms, 686 k-points, spin-polarised): 1.7 min (5,488-point k-mesh for the non-self-consistent bands) and 3.7 min (18,522-point k-mesh for the non-self-consistent bands) on 4 vCPUs (Intel Xeon).", "Together these used 23 vCPU-minutes."]}}